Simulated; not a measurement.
{"formula": "Cu2CoGa", "space_group": "P4/mmm", "property": "magnetic moments under pressure", "method": {"name": "r²SCAN, from cells of slightly less and more volume with the shape and atoms relaxed, at 0 K", "program": "dft", "known_error": "In our tests of r²SCAN on three strongly magnetic metals, the net moment's fall with pressure was within 12% of the measured one in two of them, but three times too small in YFe₂, and in 29 crystals whose d ln m/d ln V was 1 or more, another meta-GGA found no magnetic order in half, and typically differed by a factor of two in the rest."}, "notes": ["The remaining notes are on the crystal's structure and ground state.", "r²SCAN puts the magnetic metals Cr, Fe and Co too low in energy beside many of their compounds, so one that has been made can seem unstable, most of all where that element is among its competing phases.", "r²SCAN can give a metal moments that are too large, or that the real one lacks, and can choose the wrong order."], "structure": {"cell": {"a": 3.587, "c": 3.737}, "sites": [["Cu", "2e", 0, 0.5, 0.5], ["Co", "1a", 0, 0, 0], ["Ga", "1c", 0.5, 0.5, 0]], "relaxed_in": "r²SCAN", "starting_structure": "a calculated one from the Alexandria database"}, "values": {"log_moment_slope_with_log_volume": 0.64, "hydrostatic_bulk_modulus_GPa": 157}, "ground_state": {"method": "r²SCAN", "program": "dft", "energy_above_hull_meV_per_atom": 53, "magnetic_order": "ferromagnetic"}, "notes_on_the_results": {"notes": ["With 2% less and more volume (steps of 0.02 in ln V), and the shape and atoms relaxed, in the same magnetic order, the pressure changes by +3.29 and −2.99 GPa, which is a bulk modulus of 157 GPa. Each 1% of volume changes a by 0.33% and c by 0.35%.", "The integral of the spin density's size, which is 0.49 μB per atom, changes by −1.29% when squeezed and by +1.26% when stretched, so d ln m/d ln V is 0.64. The net moment changes by −0.011 and +0.009 μB per formula unit."]}, "run_times": {"this_property": ["r²SCAN relaxation in a fixed cell, 7 runs (4 atoms, 4,312 k-points, spin-polarised, 1 step): 13 to 26 s each on 16 vCPUs (Intel Xeon), summing to 2.4 min."]}}